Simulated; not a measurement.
{"formula": "MgCo3P2", "space_group": "C2/m", "property": "relaxed structure and formation energy", "method": {"name": "r²SCAN", "program": "dft", "known_error": "On compounds other than oxides and halides in our tests, it missed measured formation enthalpies by 0.06 eV per atom and volumes by 1.6% on average. Its competing phases and elements may have used any of our builds. Put on one zero, their energies agreed within 0.13 meV per atom in nine of ten, but about one magnetic run in fifty ended in another state."}, "notes": ["A learned potential took the relaxation's first steps, and DFT finished it. No distortion of lower symmetry was looked for, except any that an order of spins or orbitals brings, so the crystal may be unstable against one.", "The hull is built from a list of measured and predicted phases of these elements, in the same method. Most of those were relaxed by a learned potential and then loosely by DFT, which in a few left the potential's cell as it was.", "In our tests the cohesive energies of 22 transition metals missed by 0.4 eV per atom on average, and a compound carries its elements' errors in proportion.", "The states at the Fermi level are averaged over about 0.1 eV.", "A label such as Mg1 counts that element's sites, in the structure's order.", "The formation energy is relative to hcp Mg, ferromagnetic fcc Co (lower in r²SCAN than its usual form) and black P (measured enthalpies usually start from red P or else from white P, which lies higher).", "Our list of phases has no other structure of this formula, so none was compared.", "r²SCAN puts the magnetic metals Cr, Fe and Co too low in energy beside many of their compounds, so one that has been made can seem unstable, most of all where that element is among its competing phases. In our tests, the formation energies of CoSb, Co₂P, Zr₂Co, HfCo₂, FeGe, FeSi and Cr₃Si lay about 0.1 to 0.2 eV per atom above measured ones, but those of Pt's alloys with Cr or Fe (CrPt₃, FePt, FePt₃ and Fe₃Pt) lay about as far below."], "values": {"formation_energy_eV_per_atom": -0.492, "energy_above_hull_meV_per_atom": 64, "cohesive_energy_eV_per_atom": 4.27, "band_gap_eV": 0.0, "states_at_fermi_level_per_eV_per_atom": 0.43, "unenhanced_sommerfeld_coefficient_mJ_per_K2_per_mol_of_atoms": 1.01, "density_g_per_cm3": 6.08, "volume_Å3_per_atom": 11.97, "magnetic_order": "none", "dimensions_of_bonding": 3, "is_polar": false, "nearest_neighbours_Å": {"Co–P": 2.12, "Mg–P": 2.7}, "neighbours": {"Mg1": "6 P (2 at 2.70 and 4 at 2.78 Å) and 6 Co (2 at 2.74 and 4 at 2.75 Å) [MgP₆ octahedron, angles 79 to 101°]", "Mg2": "6 P (2 at 2.71, 2 at 2.74 and 2 at 2.83 Å) and 5 Co (1 at 2.75, 2 at 2.84 and 2 at 2.87 Å) [MgP₆ trigonal prism]", "Co1": "4 P (2 at 2.15 and 2 at 2.40 Å) and 4 Co at 2.52 Å", "Co2 and Co5": "4 P at 2.14 to 2.37 Å, 5 Co at 2.49 to 2.55 Å and 2 Mg at 2.74 to 2.75 Å", "Co3": "4 P (1 at 2.12, 1 at 2.24 and 2 at 2.25 Å) and 5 Co (1 at 2.49 and 4 at 2.54 Å) [CoP₄ tetrahedron, angles 104 to 117°]", "Co4": "4 P (1 at 2.18, 1 at 2.19 and 2 at 2.28 Å) and 3 Co (1 at 2.53 and 2 at 2.58 Å) [CoP₄ tetrahedron, angles 102 to 115°]", "P1": "6 Co at 2.19 to 2.28 Å and 3 Mg (1 at 2.70 and 2 at 2.83 Å)", "P2": "7 Co at 2.12 to 2.37 Å and 2 Mg at 2.74 Å", "P3": "5 Co at 2.16 to 2.40 Å and 4 Mg (2 at 2.71 and 2 at 2.78 Å)"}, "shortest_distances_of_other_pairs_Å": {"Mg–Mg": 3.54}, "lowest_mixture_of_other_formulas": [{"formula": "Mg2Co12P7", "space_group": "P-6", "share_of_atoms": 0.824, "formation_energy_eV_per_atom": -0.528, "structure_is_from": "the Materials Project"}, {"formula": "Mg3P2", "space_group": "Ia-3", "share_of_atoms": 0.147, "formation_energy_eV_per_atom": -0.824, "structure_is_from": "the Materials Project"}, {"formula": "Co", "share_of_atoms": 0.029}], "energy_above_that_mixture_meV_per_atom": 64}, "structure": {"cell": {"a": 14.462, "b": 3.542, "c": 8.818, "beta": 107.47}, "sites": [["Mg", "2a", 0, 0, 0], ["Mg", "4i", 0.1577, 0, 0.6995], ["Co", "2d", 0, 0.5, 0.5], ["Co", "4i", 0.0365, 0, 0.3236], ["Co", "4i", 0.2166, 0, 0.3948], ["Co", "4i", 0.3179, 0, 0.0359], ["Co", "4i", 0.3788, 0, 0.7953], ["P", "4i", 0.1944, 0, 0.1318], ["P", "4i", 0.362, 0, 0.5455], ["P", "4i", 0.4593, 0, 0.2148]], "relaxed_in": "r²SCAN", "before_relaxation": {"source": "a calculated one from the Alexandria database", "space_group": "C2/m", "cell": {"a": 14.579, "b": 3.574, "c": 8.898, "beta": 107.32}, "sites": [["Mg", "2a", 0, 0, 0], ["Mg", "4i", 0.1586, 0, 0.7006], ["Co", "2d", 0, 0.5, 0.5], ["Co", "4i", 0.0358, 0, 0.3238], ["Co", "4i", 0.2165, 0, 0.394], ["Co", "4i", 0.3183, 0, 0.0369], ["Co", "4i", 0.3794, 0, 0.7972], ["P", "4i", 0.1937, 0, 0.1306], ["P", "4i", 0.3618, 0, 0.5465], ["P", "4i", 0.4592, 0, 0.215]]}}, "notes_on_the_results": {"notes": ["Through its 6 P, Mg1 shares edges with 4 Mg and 10 Co, and corners with 8 Mg (Mg–P–Mg 139 to 152°) and 12 Co. Through its 6 P, Mg2 shares faces with 2 Mg, edges with 1 Mg and 11 Co, and corners with 4 Mg (Mg–P–Mg 139 to 152°) and 14 Co. Through its 4 P, each Co shares edges with 3 to 5 Mg and 3 to 7 Co, and corners with 3 to 6 Mg and 6 to 13 Co (Co–P–Co 102 to 148°).", "No lower state came from starting with parallel or opposed spins. The first, coarse run had moments, which died in the relaxation."]}, "run_times": {"relaxation_and_ground_state": ["The learned potential PET-OMat, first guess at the structure, which DFT may not use (18 atoms): 8 s on 4 vCPUs (Intel Xeon).", "r²SCAN single point (18 atoms, 60 k-points, spin-polarised): 40 s on 4 vCPUs (AMD EPYC).", "r²SCAN single point, 28 runs: from 6 s (18 atoms, 192 k-points, light settings) to 5.2 min (36 atoms, 240 k-points, spin-polarised) on 16 vCPUs, summing to 23 min.", "r²SCAN relaxation, 2 runs (18 atoms, 192 k-points, spin-polarised, 7 steps): 62 to 64 s each on 16 vCPUs (AMD EPYC).", "r²SCAN single point with band energies (18 atoms, 240 k-points, bands at 320 k-points): 27 s on 16 vCPUs (AMD EPYC).", "Together these used 7.0 vCPU-hours."]}}